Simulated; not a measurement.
{"formula": "MoMn5", "space_group": "F-43m", "property": "altermagnetism and spin splitting", "method": {"name": "r²SCAN", "program": "dft", "known_error": "Its classing of a given order agreed with a second analysis for all 137 antiferromagnets in our tests, so it is as sure as the calculated order and structure."}, "notes": ["The remaining notes are on the crystal's structure and ground state.", "r²SCAN can give a metal moments that are too large, or that the real one lacks, and can choose the wrong order.", "r²SCAN's large moments on Mn made several metals' volumes over 5% too large in our tests."], "caution": "The crystal's structure or ground state is in some doubt; see the notes after the results.", "structure": {"cell": {"a": 6.781}, "sites": [["Mo", "4a", 0, 0, 0], ["Mn", "4c", 0.25, 0.25, 0.25], ["Mn", "16e", 0.6232, 0.6232, 0.6232]], "relaxed_in": "r²SCAN", "starting_structure": "a calculated one from the Alexandria database"}, "values": {"is_altermagnet": false, "largest_spin_moment_within_a_sphere_μB": 3.71}, "ground_state": {"method": "r²SCAN", "program": "dft", "energy_above_hull_meV_per_atom": 145, "magnetic_order": "antiferromagnetic"}, "notes_on_the_results": {"notes": ["In the calculated order, spins are opposed in 2/3 of the Mn2–Mn2 pairs at 2.36 Å and in none at 2.43 Å. An element's sites are numbered as they come in the structure. The real crystal's pattern can be another.", "It isn't an altermagnet, since a translation takes one spin's atoms to the other's, which makes the two spins' bands the same at every k-point. None of the orders that were searched is one.", "The remaining notes are on the crystal's structure and ground state.", "In its magnetic order, a distortion strains the crystal by up to 1.2% and shifts atoms by up to 0.04 Å, which is averaged out in the structure that is given."]}}